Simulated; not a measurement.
{"formula": "YCo2Zn5", "space_group": "Immm", "property": "magnetic moments under pressure", "method": {"name": "r²SCAN, from cells of slightly less and more volume with the shape and atoms relaxed, at 0 K", "program": "dft", "known_error": "In our tests of r²SCAN on three strongly magnetic metals, the net moment's fall with pressure was within 12% of the measured one in two of them, but three times too small in YFe₂, and in 29 crystals whose d ln m/d ln V was 1 or more, another meta-GGA found no magnetic order in half, and typically differed by a factor of two in the rest."}, "notes": ["The remaining notes are on the crystal's structure and ground state.", "r²SCAN puts the magnetic metals Cr, Fe and Co too low in energy beside many of their compounds, so one that has been made can seem unstable, most of all where that element is among its competing phases.", "r²SCAN can give a metal moments that are too large, or that the real one lacks, and can choose the wrong order."], "structure": {"cell": {"a": 3.695, "b": 7.263, "c": 9.379}, "sites": [["Y", "2a", 0, 0, 0], ["Co", "4j", 0.5, 0, 0.2433], ["Zn", "2d", 0.5, 0, 0.5], ["Zn", "8l", 0, 0.1879, 0.3468]], "relaxed_in": "r²SCAN", "starting_structure": "a calculated one from the Alexandria database"}, "values": {"log_moment_slope_with_log_volume": 0.97, "hydrostatic_bulk_modulus_GPa": 89.1}, "ground_state": {"method": "r²SCAN", "program": "dft", "energy_above_hull_meV_per_atom": 156, "magnetic_order": "antiferromagnetic"}, "notes_on_the_results": {"notes": ["With 2% less and more volume (steps of 0.02 in ln V), and the shape and atoms relaxed, in the same magnetic order, the pressure changes by +1.86 and −1.70 GPa, which is a bulk modulus of 89.1 GPa. Each 1% of volume changes a by 0.40%, b by 0.30% and c by 0.31%.", "The integral of the spin density's size, which is 0.46 μB per atom, changes by −2.00% when squeezed and by +1.87% when stretched, so d ln m/d ln V is 0.97."]}, "run_times": {"this_property": ["r²SCAN relaxation in a fixed cell, 6 runs (8 atoms, 864 k-points, spin-polarised): from 23 s (3 steps) to 80 s (4 steps) on 16 vCPUs, summing to 5.0 min."]}}